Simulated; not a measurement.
{"formula": "C7H5ClO2Os", "space_group": "P2_1/c", "property": "relaxed structure and formation energy", "method": {"name": "r²SCAN+rVV10", "program": "dft", "known_error": "On molecular and organic crystals with hydrogen in our tests, none with a Hubbard U, it put 14 formation energies 0.1 eV per atom below their measured enthalpies, and made volumes 5% too small, on average. Its competing phases and elements may have used any of our builds. Put on one zero, their energies agreed within 0.13 meV per atom in nine of ten, but about one magnetic run in fifty ended in another state."}, "notes": ["The values with spin–orbit coupling rest on a further run, with no atom moved. All the others leave it out.", "The hull is built from a list of measured and predicted phases of these elements, in the same method. Most of those were relaxed by a learned potential and then loosely by DFT, which in a few left the potential's cell as it was.", "In our tests the cohesive energies of 22 transition metals missed by 0.4 eV per atom on average, and a compound carries its elements' errors in proportion.", "The formation energy leaves out zero-point energy, which matters with so much hydrogen.", "The cohesive energy is relative to free atoms, and not to free molecules.", "An organic compound can lie far above the hull and still keep, since its bonds change only over high barriers.", "The groups are judged by their atoms' distances, and leave out bonds to metals.", "A label such as H1 counts that element's sites, in the structure's order.", "The formation energy is relative to hcp Os, H₂ molecules, graphite, O₂ molecules and Cl₂ molecules.", "Our list of phases has no other structure of this formula, so none was compared.", "In a crystal of molecules, the gap in r²SCAN+rVV10 was typically 35 to 45% narrower than by G₀W₀ in our tests."], "structure": {"cell": {"a": 6.429, "b": 10.332, "c": 11.885, "beta": 97.46}, "sites": [["Os", "4e", 0.0592, 0.2415, 0.4171], ["H", "4e", 0.1224, 0.6836, 0.3803], ["H", "4e", 0.1897, 0.5248, 0.5623], ["H", "4e", 0.21, 0.5715, 0.9533], ["H", "4e", 0.3143, 0.6698, 0.7464], ["H", "4e", 0.3155, 0.5807, 0.18], ["C", "4e", 0.1721, 0.713, 0.4668], ["C", "4e", 0.2064, 0.6288, 0.5629], ["C", "4e", 0.2188, 0.6569, 0.0062], ["C", "4e", 0.2281, 0.1271, 0.8707], ["C", "4e", 0.2714, 0.706, 0.6616], ["C", "4e", 0.2787, 0.6629, 0.125], ["C", "4e", 0.2667, 0.1918, 0.5336], ["O", "4e", 0.3263, 0.0402, 0.847], ["O", "4e", 0.382, 0.1615, 0.6116], ["Cl", "4e", 0.1711, 0.0884, 0.2838]], "relaxed_in": "r²SCAN+rVV10", "before_relaxation": {"source": "a measured one from the Crystallography Open Database", "space_group": "P2_1/c", "cell": {"a": 6.573, "b": 10.455, "c": 12.066, "beta": 98.71}, "sites": [["Os", "4e", 0.06, 0.243, 0.4169], ["H", "4e", 0.1107, 0.6807, 0.3939], ["H", "4e", 0.1821, 0.5372, 0.5639], ["H", "4e", 0.1952, 0.5874, 0.9588], ["H", "4e", 0.2964, 0.6764, 0.7364], ["H", "4e", 0.3114, 0.593, 0.1681], ["C", "4e", 0.1588, 0.7076, 0.4685], ["C", "4e", 0.1974, 0.6276, 0.564], ["C", "4e", 0.2058, 0.6614, 0.005], ["C", "4e", 0.2279, 0.1286, 0.8665], ["C", "4e", 0.2635, 0.7052, 0.6611], ["C", "4e", 0.2701, 0.6651, 0.1222], ["C", "4e", 0.2742, 0.1984, 0.5326], ["O", "4e", 0.3229, 0.0461, 0.8403], ["O", "4e", 0.3937, 0.1684, 0.607], ["Cl", "4e", 0.1704, 0.089, 0.2892]]}}, "values": {"formation_energy_eV_per_atom": -0.255, "energy_above_hull_meV_per_atom": 252, "cohesive_energy_eV_per_atom": 5.33, "band_gap_eV": 3.35, "gap_is_direct": true, "least_direct_gap_eV": 3.35, "density_g_per_cm3": 2.94, "volume_Å3_per_atom": 12.23, "magnetic_order": "none", "formation_energy_with_spin_orbit_eV_per_atom": -0.252, "band_gap_with_spin_orbit_eV": 3.31, "least_direct_gap_with_spin_orbit_eV": 3.31, "covalent_groups_of_non_metals_per_formula_unit": {"C5H5": 1, "CO": 2}, "dimensions_of_bonding": 0, "is_polar": false, "nearest_neighbours_Å": {"H–C": 1.08, "C–O": 1.15, "Os–C": 1.87, "Os–Cl": 2.41}, "neighbours": {"Os": "7 C (2 at 1.87 and 5 at 2.21 to 2.31 Å, the nearest two 92° apart) and 1 Cl at 2.41 Å", "H1, H2, H3, H4 and H5": "1 C at 1.08 Å", "C1, C2, C3, C5 and C6": "1 H at 1.08 Å, 2 C at 1.42 to 1.44 Å (C–C–C 107 to 109°) and 1 Os at 2.21 to 2.31 Å", "C4 and C7": "1 O at 1.15 Å and 1 Os at 1.87 Å (O–C–Os 174 to 175°)", "O1 and O2": "1 C at 1.15 Å", "Cl": "1 Os at 2.41 Å"}, "lowest_mixture_of_other_formulas": [{"formula": "C", "share_of_atoms": 0.438}, {"formula": "(H3O)Cl·2H2O", "space_group": "Cc", "share_of_atoms": 0.344, "formation_energy_eV_per_atom": -1.036, "structure_is_from": "the Materials Project"}, {"formula": "(H3O)Cl", "space_group": "R3m", "share_of_atoms": 0.156, "formation_energy_eV_per_atom": -0.969, "structure_is_from": "the Materials Project"}, {"formula": "Os", "share_of_atoms": 0.062}], "energy_above_that_mixture_meV_per_atom": 252}, "measured": ["Measured at 150 K: a = 6.573 Å, b = 10.455 Å, c = 12.066 Å and β = 98.71° (Fuller et al., CrystEngComm, 2012; COD 7206907). The relaxed volume is 4.5% smaller. In the measured cell, the relaxed fractional coordinates put every atom but H within 0.13 Å of its measured place, and every H within 0.21 Å. A measured place of H is often rough, above all where it was found with X-rays, which hardly see H and put it too near the atom that it is bonded to."], "notes_on_the_results": {"notes": ["DFT reaches this structure both by itself and after a learned potential has taken the relaxation's first steps. No distortion of lower symmetry was looked for, except any that an order of spins or orbitals brings, so the crystal may be unstable against one.", "The strongest bonds, judged by their lengths, form separate OsH₅C₇O₂Cl groups, and the shortest contact between those is H–O at 2.34 Å. Between atoms other than H it is C–O at 3.08 Å.", "No moments survive from a start with parallel spins.", "The band gap is direct, at the zone-boundary point k = (0.5, 0, 0). The valence bands are as high at a point near k = (0.4, 0.13, 0.38), to within 0.01 eV. Here k is in the reciprocal axes of the conventional cell."]}, "run_times": {"relaxation_and_ground_state": ["The learned potential PET-MAD, first guess at the structure, which DFT may not use (64 atoms): 29 s on 4 vCPUs (AMD EPYC).", "r²SCAN+rVV10 single point, 3 runs (64 atoms): from 16 s (12 k-points) to 37 s (16 k-points, spin-polarised) on 16 vCPUs (Intel Xeon), summing to 80 s.", "r²SCAN+rVV10 relaxation, 4 runs (64 atoms): from 20 s (54 k-points, 2 steps) to 79 s (16 k-points, 17 steps) on 16 vCPUs (Intel Xeon), summing to 3.1 min.", "r²SCAN+rVV10 single point with band energies, 2 runs (64 atoms, 16 k-points): 37 s (bands at 29 k-points) and 39 s (bands at 61 k-points) on 16 vCPUs (Intel Xeon).", "r²SCAN+rVV10+SOC single point with band energies (64 atoms, 12 k-points, bands at 15 k-points): 56 s on 16 vCPUs (Intel Xeon).", "Together these used 1.8 vCPU-hours."]}}